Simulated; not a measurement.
{"formula": "CaY2PdO6", "space_group": "P2_1/c", "property": "band gap under pressure", "method": {"name": "r²SCAN, from cells of slightly less and more volume with the shape and atoms relaxed, at 0 K", "program": "dft", "known_error": "In our tests of r²SCAN on nine mostly stiff crystals without moments, the gap's dE/d ln V was on average 1.0 eV from the measured one and its dE/dP 7 meV per GPa, though a soft crystal's error per GPa can be many times that."}, "notes": ["The remaining notes are on the crystal's structure and ground state.", "In our tests on compounds of Rh, Ir, Pd, Pt or Au with oxygen or a halogen, the gap in r²SCAN was typically 30 to 50% narrower than HSE06's, which may itself be too wide."], "caution": "The crystal's structure or ground state is in some doubt; see the notes after the results.", "structure": {"cell": {"a": 5.441, "b": 5.82, "c": 9.636, "beta": 124.69}, "sites": [["Y", "4e", 0.2643, 0.066, 0.7421], ["Ca", "2a", 0, 0, 0], ["Pd", "2d", 0.5, 0, 0.5], ["O", "4e", 0.1309, 0.0724, 0.2698], ["O", "4e", 0.2554, 0.6765, 0.0567], ["O", "4e", 0.4132, 0.2121, 0.0826]], "relaxed_in": "r²SCAN", "starting_structure": "a guess, made by putting other elements into a known structure and scaling its cell"}, "values": {"gap_slope_with_pressure_meV_per_GPa": 18.0, "gap_slope_with_log_volume_eV": -2.53, "least_direct_gap_slope_with_log_volume_eV": -2.07, "hydrostatic_bulk_modulus_GPa": 141}, "ground_state": {"method": "r²SCAN", "program": "dft", "energy_above_hull_meV_per_atom": 62, "band_gap_eV": 2.16, "magnetic_order": "none"}, "notes_on_the_results": {"notes": ["With 2% less and more volume (steps of 0.02 in ln V), and the shape and atoms relaxed, the pressure changes by +3.11 and −2.51 GPa, which is a bulk modulus of 141 GPa. Each 1% of volume changes a by 0.28%, b by 0.26% and c by 0.52%, and the angles too.", "The r²SCAN gap changes by +53 meV when squeezed and by −48 meV when stretched, so dE/d ln V is −2.53 eV and dE/dP is 18.0 meV per GPa.", "The least direct gap changes by +48 meV when squeezed and by −35 meV when stretched, so its dE/d ln V is −2.07 eV and its dE/dP is 14.8 meV per GPa.", "The remaining notes are on the crystal's structure and ground state.", "The crystal's relaxation moved far from the starting structure."]}, "run_times": {"this_property": ["r²SCAN relaxation in a fixed cell, 9 runs (20 atoms, 150 k-points): from 15 s (2 steps) to 23 s (4 steps) on 16 vCPUs (AMD EPYC), summing to 3.1 min.", "r²SCAN single point with band energies, 3 runs (20 atoms, 36 k-points, bands at 57 k-points): 8 to 10 s each on 16 vCPUs (AMD EPYC), summing to 27 s.", "Together these used 56 vCPU-minutes."]}}